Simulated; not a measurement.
{"formula": "La7PS5", "space_group": "Cmcm", "property": "band gap", "method": {"name": "HSE06, without phonons or spin–orbit coupling", "program": "dft", "known_error": "In our tests HSE06 closed several narrow gaps, of up to 0.3 eV, and an optical one of 0.75 eV. A zero can also be false where the real crystal has a lower symmetry."}, "notes": ["The calculation keeps the crystal's symmetry, so it could miss a gap that needs orbitals or charges to order, or atoms to pair."], "structure": {"cell": {"a": 4.117, "b": 13.716, "c": 24.087}, "sites": [["La", "4c", 0, 0.4682, 0.25], ["La", "8f", 0, 0.0925, 0.615], ["La", "8f", 0, 0.1929, 0.1846], ["La", "8f", 0, 0.3618, 0.5364], ["P", "4c", 0, 0.8154, 0.25], ["S", "4a", 0, 0, 0], ["S", "8f", 0, 0.2732, 0.0738], ["S", "8f", 0, 0.4481, 0.6434]], "relaxed_in": "r²SCAN+rVV10", "starting_structure": "a calculated one from the Alexandria database"}, "values": {"band_gap_eV": 0.0}, "ground_state": {"method": "r²SCAN+rVV10", "program": "dft", "energy_above_hull_meV_per_atom": 64, "band_gap_eV": 0.0, "magnetic_order": "none"}, "run_times": {"this_property": ["HSE06 single point with band energies (26 atoms, 20 k-points, bands at 13 k-points): 1.9 min on 32 vCPUs (Intel Xeon)."]}}